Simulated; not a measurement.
{"formula": "RuGa3", "space_group": "P4_2/mnm", "property": "surface energy and band edges", "of": {"face": "(0 0 1)", "terminations": ["RuGa, with Ga at 1.58 Å beneath it as cut", "Ga, with Ga at 0.21 Å beneath it as cut"]}, "method": {"name": "r²SCAN on a slab, with HSE06 for the band edges that are marked so", "program": "dft", "known_error": "In our tests on ten faces, ionisation energies were on average 0.4 eV off in HSE06 and 0.8 in r²SCAN, and up to 1.1 and 1.7 too low (MgO), and seven faces' affinities 0.3 and 0.4 eV off on average, and up to 0.9 and 1.2; the surface energy is untested."}, "notes": ["The band edges given are the crystal's own.", "The surface stress is rough: in our test on one face of a metal, it went from 0.8 to 1.9 N/m with the mesh and the thickness.", "The cut breaks 24.0 Ga–Ga (2.91 to 3.15 Å) and 14.4 Ru–Ga (2.46 to 2.57 Å) bonds per nm², for the two new faces together.", "The slab's two sides differ, so its energy and stress are their means, and any pair of numbers is in the order of the terminations.", "The slab is bare and stoichiometric. A learned potential (PET-OMat) chose its cut and starting positions, from which r²SCAN relaxed it, with its middle held. A reconstruction may have been missed.", "The remaining notes are on the crystal's structure and ground state.", "In an intermetallic compound, boride, carbide or silicide of a transition metal, the gap in r²SCAN can be too wide as well as too narrow."], "caution": "Some of these results are doubtful; see the notes after them.", "values": {"mean_surface_energy_J_per_m2": 1.68, "ionisation_energy_eV": [4.69, 4.21], "electron_affinity_eV": [4.11, 3.63], "ionisation_energy_hse06_eV": [4.68, 4.26], "electron_affinity_hse06_eV": [3.88, 3.46], "work_function_eV": [4.39, 3.9], "mean_tensile_surface_stress_averaged_over_directions_N_per_m": 0.5, "outer_atoms_move_out_from_slab_middle_A": [{"Ru": -0.12, "Ga": 0.07}, {"Ga": -0.42}]}, "structure": {"cell": {"a": 6.461, "c": 6.727}, "sites": [["Ru", "4f", 0.1598, 0.1598, 0], ["Ga", "4c", 0, 0.5, 0], ["Ga", "8j", 0.3455, 0.3455, 0.2655]], "relaxed_in": "r²SCAN", "starting_structure": "a measured one from the Crystallography Open Database", "slab": {"atoms": 48, "thickness_A": 20.2, "surface_cell": {"a": 6.46, "b": 6.46, "gamma": 90.0}}}, "ground_state": {"method": "r²SCAN", "program": "dft", "energy_above_hull_meV_per_atom": 0, "magnetic_order": "none"}, "notes_on_the_results": {"notes": ["The slab has no gap, because its faces have states of their own or charge passes between them. Moments or a larger reconstruction could open a gap and lower the energy.", "The band edges in HSE06 rest on its gap for the crystal, of 0.80 eV. In our tests on eight semiconductors of Ru or Ir, HSE06's gaps were 0.3 eV wider than measured on average, and r²SCAN's were the nearer in six.", "HSE06 was run on a mesh that is coarse for a slab with no gap, so its band edges are less sure.", "Another cut of this face gives 1.67 J/m², as the mean of its two sides."]}, "run_times": {"this_property": ["The learned potential PET-OMat, first guess at the structure, which DFT may not use (16 atoms): 9 s on 4 vCPUs (AMD EPYC).", "The learned potential PET-OMat, screening and relaxations of candidate slabs, 3 runs (at most 128 atoms): from 49 s (1 face) to 6.5 min (13 faces) on 16 vCPUs, summing to 10 min.", "r²SCAN single point, 27 runs: from 12 s (32 atoms, 75 k-points) to 8.6 min (160 atoms, 24 k-points, cell with vacuum) on 16 vCPUs, summing to 65 min.", "r²SCAN single point, 3 runs: from 13 s (16 atoms, 5×5×5 k-mesh) to 46 s (32 atoms, 16 k-points, cell with vacuum) on 4 vCPUs (AMD EPYC), summing to 98 s.", "r²SCAN single point, 4 runs: from 17 s (16 atoms, 648 k-points) to 2.2 min (96 atoms, 24 k-points, cell with vacuum) on 16 vCPUs (AMD EPYC), summing to 4.4 min.", "r²SCAN single point (32 atoms, 432 k-points): 5 s on one H100 GPU.", "r²SCAN relaxation in a fixed cell (48 atoms, 9 k-points, cell with vacuum, 9 steps): 6.4 min on 4 vCPUs (Intel Xeon).", "r²SCAN relaxation in a fixed cell (48 atoms, 16 k-points, cell with vacuum, 6 steps): 50 s on 16 vCPUs (AMD EPYC).", "r²SCAN relaxation in a fixed cell, 2 runs (96 atoms, cell with vacuum): 7 s (6 k-points, 9 steps) and 8 s (12 k-points, 6 steps) on one H100 GPU.", "r²SCAN relaxation in a fixed cell, 14 runs (cell with vacuum): from 37 s (32 atoms, 16 k-points, 8 steps) to 8.4 min (96 atoms, 18 k-points, 8 steps) on 16 vCPUs (AMD EPYC), summing to 49 min.", "HSE06 single point with band energies (16 atoms, 54 k-points, bands at 5 k-points): 33 s on 16 vCPUs (AMD EPYC).", "r²SCAN single point with band energies, 2 runs (16 atoms, bands at 1 k-point): 10 s (5×5×5 k-mesh) and 11 s (54 k-points) on 4 vCPUs (AMD EPYC).", "HSE06 single point, 5 runs (cell with vacuum): from 2.3 min (32 atoms, 16 k-points) to 13 min (64 atoms, 8 k-points) on 16 vCPUs (AMD EPYC), summing to 43 min.", "Together these used 47 vCPU-hours and 20 s of an H100.", "These runs were for 6 cuts of its faces together."]}}